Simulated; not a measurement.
{"formula": "CaAgAu", "space_group": "Pnma", "property": "relaxed structure and formation energy", "method": {"name": "r²SCAN", "program": "dft", "known_error": "On alloys and other crystals with few anions or none in our tests, it missed measured formation enthalpies by 0.05 eV per atom and volumes by 1.5% on average. Its competing phases and elements may have used any of our builds. Put on one zero, their energies agreed within 0.13 meV per atom in nine of ten, but about one magnetic run in fifty ended in another state."}, "notes": ["A learned potential took the relaxation's first steps, and DFT finished it. No distortion of lower symmetry was looked for, except any that an order of spins or orbitals brings, so the crystal may be unstable against one.", "The values with spin–orbit coupling rest on a further run, with no atom moved. All the others leave it out.", "The hull is built from a list of measured and predicted phases of these elements, in the same method. Most of those were relaxed by a learned potential and then loosely by DFT, which in a few left the potential's cell as it was.", "In our tests the cohesive energies of 22 transition metals missed by 0.4 eV per atom on average, and a compound carries its elements' errors in proportion.", "The states at the Fermi level are averaged over about 0.1 eV.", "The formation energy is relative to fcc Ca, fcc Ag and fcc Au."], "caution": "Some of these results are doubtful; see the notes after them.", "values": {"formation_energy_eV_per_atom": -0.58, "energy_above_hull_meV_per_atom": 0, "cohesive_energy_eV_per_atom": 3.37, "band_gap_eV": 0.0, "states_at_fermi_level_per_eV_per_atom": 0.36, "unenhanced_sommerfeld_coefficient_mJ_per_K2_per_mol_of_atoms": 0.85, "density_g_per_cm3": 8.53, "volume_Å3_per_atom": 22.38, "magnetic_order": "none", "formation_energy_with_spin_orbit_eV_per_atom": -0.581, "band_gap_with_spin_orbit_eV": 0.0, "states_at_fermi_level_with_spin_orbit_per_eV_per_atom": 0.36, "dimensions_of_bonding": 3, "is_polar": false, "nearest_neighbours_Å": {"Ag–Au": 2.81, "Ca–Au": 3.06}, "neighbours": {"Ca": "5 Au (1 at 3.06, 2 at 3.07 and 2 at 3.08 Å) and 6 Ag at 3.29 to 3.68 Å", "Ag": "4 Au (2 at 2.81, 1 at 2.82 and 1 at 2.87 Å), 2 Ag at 3.09 Å and 6 Ca at 3.29 to 3.68 Å [distorted cuboctahedron]", "Au": "4 Ag (2 at 2.81, 1 at 2.82 and 1 at 2.87 Å) and 5 Ca (1 at 3.06, 2 at 3.07 and 2 at 3.08 Å)"}, "shortest_distances_of_other_pairs_Å": {"Ca–Ca": 3.8}, "lowest_mixture_of_other_formulas": [{"formula": "CaAu", "space_group": "P2_1/m", "share_of_atoms": 0.667, "formation_energy_eV_per_atom": -0.853, "structure_is_by_analogy": true}, {"formula": "Ag", "share_of_atoms": 0.333}], "energy_above_that_mixture_meV_per_atom": -11}, "structure": {"cell": {"a": 7.28, "b": 4.283, "c": 8.611}, "sites": [["Ca", "4c", 0.0454, 0.25, 0.1869], ["Ag", "4c", 0.1343, 0.25, 0.562], ["Au", "4c", 0.2469, 0.25, 0.8752]], "relaxed_in": "r²SCAN", "before_relaxation": {"source": "a guess, made by putting other elements into another crystal's structure, and relaxing or resizing it with learned potentials", "space_group": "Pnma", "cell": {"a": 7.342, "b": 4.204, "c": 8.725}, "sites": [["Ca", "4c", 0.0539, 0.25, 0.1857], ["Ag", "4c", 0.127, 0.25, 0.5603], ["Au", "4c", 0.2414, 0.25, 0.872]]}}, "notes_on_the_results": {"notes": ["Learned potentials relaxed some other structures of this formula and put them higher, and DFT didn't calculate them, so one may still be lower. The nearest is in space group C2/m, and is estimated to lie about 30 meV per atom higher.", "The relaxed crystal is itself among the listed phases, one built by analogy with a form of CaAuCd.", "No lower state came from starting with parallel spins."]}, "run_times": {"relaxation_and_ground_state": ["The learned potential PET-MAD, first guess at the structure, which DFT may not use (12 atoms): 10 s on 4 vCPUs (Intel Xeon).", "r²SCAN single point, 5 runs (12 atoms): from 13 s (120 k-points, light settings) to 30 s (320 k-points) on 4 vCPUs (AMD EPYC), summing to 1.8 min.", "r²SCAN relaxation (12 atoms, 144 k-points, 6 steps): 16 s on 16 vCPUs (Intel Xeon).", "r²SCAN single point with band energies (12 atoms, 168 k-points, bands at 170 k-points): 13 s on 16 vCPUs (AMD EPYC).", "r²SCAN single point with density of states (12 atoms, 72 k-points, 576-point k-mesh for the density of states): 14 s on 16 vCPUs (AMD EPYC).", "r²SCAN+SOC single point with density of states (12 atoms, 72 k-points, 576-point k-mesh for the density of states): 44 s on 16 vCPUs (AMD EPYC).", "Together these used 31 vCPU-minutes."]}}